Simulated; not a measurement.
{"formula": "Na3GaCr2Se6", "space_group": "C2/m", "property": "Bader charges", "method": {"name": "r²SCAN, with Bader's analysis of the density", "program": "our DFT code", "known_error": "In our tests on over 100 crystals, our DFT code's and VASP's mean charges of an element differed by 0.01 e in the median, and by about 0.3 e at most, in perchlorates, where our DFT code's match a calculation with all the electrons."}, "notes": ["A Bader charge is not an oxidation state: in a salt it's usually smaller, and in an alloy it also counts how the atoms share the space.", "Our own script averages the atoms' charges, and gives any maximum of the density on a bond between two like atoms of a non-metal or metalloid to those atoms.", "The remaining notes are on the crystal's structure and ground state.", "r²SCAN can choose the wrong magnetic order, or give one to a crystal that really has none."], "caution": "The crystal's structure or ground state is in some doubt; see the notes after the results.", "structure": {"cell": {"a": 6.536, "b": 11.317, "c": 7.153, "beta": 107.73}, "sites": [["Na", "2a", 0, 0, 0], ["Na", "4g", 0, 0.334, 0], ["Ga", "2d", 0, 0.5, 0.5], ["Cr", "4h", 0, 0.1668, 0.5], ["Se", "4i", 0.2301, 0, 0.7039], ["Se", "8j", 0.2367, 0.3311, 0.7036]], "relaxed_in": "r²SCAN", "starting_structure": "a calculated one from the Alexandria database"}, "values": {"mean_charges_e": {"Na": 0.85, "Ga": 1.17, "Cr": 1.3, "Se": -1.05}, "mean_basin_volumes_Å3": {"Na": 9.5, "Ga": 12.0, "Cr": 10.9, "Se": 31.6}}, "ground_state": {"method": "r²SCAN", "program": "our DFT code", "energy_above_hull_meV_per_atom": 43, "magnetic_order": "ferromagnetic", "kind_of_order_is_decided_in_this_method": false}, "notes_on_the_results": {"notes": ["The remaining notes are on the crystal's structure and ground state.", "The magnetic order is undecided, since the lowest states are too close to rank with confidence.", "Without a U, the gap in r²SCAN of a compound with moments on an open d shell can be several times too narrow."]}, "run_times": {"this_property": ["Our DFT code, r²SCAN single point with Bader charges (12 atoms, 180 k-points, spin-polarised): 59 s on 16 vCPUs (Intel Xeon)."]}}